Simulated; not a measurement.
{"formula": "Ta3O2", "space_group": "Aem2", "property": "Bader charges", "method": {"name": "r²SCAN, with Bader's analysis of the density", "program": "our DFT code", "known_error": "In our tests on over 100 crystals, our DFT code's and VASP's mean charges of an element differed by 0.01 e in the median, and by about 0.3 e at most, in perchlorates, where our DFT code's match a calculation with all the electrons."}, "notes": ["Sites are numbered by element in the order of the structure's list, and are given only where an element's atoms differ by 0.05 e or more.", "A Bader charge is not an oxidation state: in a salt it's usually smaller, and in an alloy it also counts how the atoms share the space.", "Our own script averages the atoms' charges, and gives any maximum of the density on a bond between two like atoms of a non-metal or metalloid to those atoms.", "Electrons between the atoms, as in an electride, count as an atom's unless the density has a maximum there.", "The values leave out spin–orbit coupling."], "caution": "The crystal's structure or ground state is in some doubt; see the notes after the results.", "values": {"mean_charges_e": {"Ta": 0.88, "O": -1.32}, "charges_of_unlike_sites_e": {"Ta1": 0.25, "Ta2": 0.39, "Ta3": 1.3, "Ta4": 1.03}, "mean_basin_volumes_Å3": {"Ta": 15.1, "O": 12.9}}, "structure": {"cell": {"a": 6.854, "b": 15.529, "c": 5.346}, "sites": [["Ta", "4c", 0.0099, 0.25, 0], ["Ta", "4c", 0.3525, 0.25, 0.2763], ["Ta", "8d", 0.1146, 0.0933, 0.2586], ["Ta", "8d", 0.2926, 0.1518, 0.7396], ["O", "8d", 0.166, 0.0381, 0.8887], ["O", "8d", 0.4079, 0.1175, 0.3617]], "relaxed_in": "r²SCAN", "starting_structure": "a calculated one from the Open Quantum Materials Database"}, "ground_state": {"method": "r²SCAN", "program": "our DFT code", "energy_above_hull_meV_per_atom": 85, "magnetic_order": "none"}, "notes_on_the_results": {"notes": ["The remaining notes are on the crystal's structure and ground state.", "The ground state's bands, in r²SCAN, touch or overlap only slightly, and that functional can close a real gap."]}, "run_times": {"this_property": ["Our DFT code, r²SCAN single point with Bader charges (20 atoms, 320 k-points): 72 s on 16 vCPUs (AMD EPYC)."]}}